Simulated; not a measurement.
{"formula": "CaTiAs", "space_group": "P4/nmm", "property": "magnetic ground state among collinear orders", "method": {"name": "r²SCAN", "program": "dft", "known_error": "On metals with no moment on V to Ni or in an f shell in our tests, it told rightly whether a magnet has a net moment or is an antiferromagnet in 4 of 7, gave moments to 7 of 18 that have no magnetic order, and made weak magnets' moments several times too large. Its competing phases and elements may have used any of our builds. Put on one zero, their energies agreed within 0.13 meV per atom in nine of ten, but about one magnetic run in fifty ended in another state."}, "notes": ["The moments are spins alone, and a site's is that within a sphere whose radius is about 0.4 of its atom's shortest bond.", "r²SCAN can give a metal moments that are too large, or that the real one lacks, and can choose the wrong order."], "caution": "Some of these results are doubtful; see the notes after them.", "structure": {"origin_choice": 2, "cell": {"a": 4.035, "c": 7.775}, "sites": [["Ca", "2c", 0.25, 0.25, 0.3434], ["Ti", "2a", 0.75, 0.25, 0], ["As", "2c", 0.25, 0.25, 0.7622]], "relaxed_in": "r²SCAN", "starting_structure": "a calculated one from the Alexandria database"}, "values": {"magnetic_order": "antiferromagnetic", "kind_of_order_is_decided_in_this_method": true, "net_moment_μB_per_formula_unit": 0.0, "site_moments_μB": {"Ti": [0.81, -0.81, 0.56, -0.56]}, "list_of_orders": [{"order": "the ground state's order (spins opposed in half of the Ti–Ti pairs at 2.84 Å, 3/4 at 4.02 Å and all at 7.80 Å)", "energy_meV_per_magnetic_atom": -25}, {"order": "spins opposed in half of the Ti–Ti pairs at 2.84 Å, all at 4.02 Å and none at 7.80 Å", "energy_meV_per_magnetic_atom": -15.9}, {"order": "spins opposed in half of the Ti–Ti pairs at 2.84 Å, half at 4.02 Å and none at 7.80 Å (0.5 μB on Ti)", "energy_meV_per_magnetic_atom": -15.7}, {"order": "spins opposed in half of the Ti–Ti pairs at 2.84 Å, half at 4.02 Å and all at 7.80 Å (0.5 μB on Ti)", "energy_meV_per_magnetic_atom": -15.3}, {"order": "parallel spins (0.2 μB on Ti)", "energy_meV_per_magnetic_atom": 0}]}, "ground_state": {"method": "r²SCAN", "program": "dft", "energy_above_hull_meV_per_atom": 78}, "notes_on_the_results": {"notes": ["By their coarse meshes of k-points, the list's energies can be several meV off.", "Spins are opposed in half of the Ti–Ti pairs at 2.85 Å and in 3/4 at 4.04 Å.", "This is the lowest state found from 11 collinear starts. The list's distances and energies, per Ti, are from rougher runs with fewer k-points, on the structure relaxed from parallel spins. With the two compared states relaxed and with the full k-points, this state lies 29 meV per Ti below the state without moments. The list leaves out further states, from −10.0 up.", "In its magnetic order, a distortion strains the crystal by up to 0.4%, which is averaged out in the structure that is given."]}}